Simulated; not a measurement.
{"formula": "NaH2F3", "space_group": "Pnma", "property": "spin–orbit splittings at the band edges", "method": {"name": "r²SCAN with spin–orbit coupling", "program": "dft", "known_error": "In our tests on 11 semiconductors with no atom heavier than tellurium, r²SCAN's split-off energies were typically 5% under the measured ones (in Carrier and Wei, arXiv:cond-mat/0403409), while its gaps are usually too narrow, and its spin splittings have had only one test against measurement (Sakano et al., arXiv:1205.3005)."}, "notes": ["The bands, and so the gap, were made self-consistent with spin–orbit coupling, with no atom moved.", "The crystal has an inversion, which with time reversal keeps every level twofold, so no band's spins are split.", "Coordinates of k are in the reciprocal axes of the conventional cell.", "The remaining notes are on the crystal's structure and ground state.", "The gap of a halide in r²SCAN is typically 25 to 35% too narrow, by our tests."], "values": {"r²SCAN_gap_without_the_coupling_eV": 8.18, "r²SCAN_gap_with_the_coupling_eV": 8.17, "valence_top_at": "near k = (0.33, 0, 0)", "conduction_bottom_at": "Γ", "valence_spin_splitting_meV": 0, "valence_spin_splitting_coefficient_α_eV_Å": 0, "conduction_spin_splitting_meV": 0, "conduction_spin_splitting_coefficient_α_eV_Å": 0}, "structure": {"cell": {"a": 7.886, "b": 3.429, "c": 9.627}, "sites": [["Na", "4c", 0.1215, 0.25, 0.2287], ["H", "4c", 0.1, 0.25, 0.6137], ["H", "4c", 0.3207, 0.25, 0.4663], ["F", "4c", 0.2718, 0.25, 0.598], ["F", "4c", 0.3584, 0.25, 0.3659], ["F", "4c", 0.4758, 0.25, 0.8661]], "relaxed_in": "r²SCAN", "starting_structure": "a calculated one from the Open Quantum Materials Database"}, "ground_state": {"method": "r²SCAN", "program": "dft", "energy_above_hull_meV_per_atom": 0, "magnetic_order": "none"}, "notes_on_the_results": {"notes": ["Without the coupling, neither edge is a threefold level that lies clear of the other bands, so no split-off energy is given."]}, "run_times": {"this_property": ["r²SCAN+SOC single point with band energies (24 atoms, 40 k-points, with a search for the band edges over many further k-points): 25 s on 16 vCPUs (Intel Xeon)."]}}